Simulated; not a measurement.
{"formula": "HfZrFe2", "space_group": "Fm-3m", "property": "relaxed structure and formation energy", "method": {"name": "r²SCAN", "program": "dft", "known_error": "On magnetic metals in our tests, it missed measured formation enthalpies by 0.08 eV per atom and volumes by 2% on average. Its competing phases and elements may have used any of our builds. Put on one zero, their energies agreed within 0.13 meV per atom in nine of ten, but about one magnetic run in fifty ended in another state."}, "notes": ["A learned potential took the relaxation's first steps, and DFT finished it. No distortion of lower symmetry was looked for, except any that an order of spins or orbitals brings, so the crystal may be unstable against one.", "The values with spin–orbit coupling rest on a further run, with no atom moved and the spins started along c. All the others leave it out.", "The hull is built from a list of measured and predicted phases of these elements, in the same method. Most of those were relaxed by a learned potential and then loosely by DFT, which in a few left the potential's cell as it was.", "In our tests the cohesive energies of 22 transition metals missed by 0.4 eV per atom on average, and a compound carries its elements' errors in proportion.", "The states at the Fermi level are averaged over about 0.1 eV.", "The formation energy is relative to hcp Hf, ω-Zr (lower in r²SCAN than its usual form) and ferromagnetic bcc Fe.", "Our list of phases has no other structure of this formula, so none was compared.", "The relaxed crystal is itself among the listed phases, one from the Materials Project.", "r²SCAN puts the magnetic metals Cr, Fe and Co too low in energy beside many of their compounds, so one that has been made can seem unstable, most of all where that element is among its competing phases. In our tests, the formation energies of CoSb, Co₂P, Zr₂Co, HfCo₂, FeGe, FeSi and Cr₃Si lay about 0.1 to 0.2 eV per atom above measured ones, but those of Pt's alloys with Cr or Fe (CrPt₃, FePt, FePt₃ and Fe₃Pt) lay about as far below.", "r²SCAN can give a metal moments that are too large, or that the real one lacks, and can choose the wrong order."], "caution": "Some of these results are doubtful; see the notes after them.", "structure": {"cell": {"a": 6.319}, "sites": [["Hf", "4a", 0, 0, 0], ["Zr", "4b", 0.5, 0.5, 0.5], ["Fe", "8c", 0.25, 0.25, 0.25]], "relaxed_in": "r²SCAN", "before_relaxation": {"source": "a calculated one from the Materials Project", "space_group": "Fm-3m", "cell": {"a": 6.27}, "sites": [["Hf", "4a", 0, 0, 0], ["Zr", "4b", 0.5, 0.5, 0.5], ["Fe", "8c", 0.25, 0.25, 0.25]]}}, "values": {"formation_energy_eV_per_atom": -0.075, "energy_above_hull_meV_per_atom": 117, "cohesive_energy_eV_per_atom": 5.42, "band_gap_eV": 0.0, "states_at_fermi_level_per_eV_per_atom": 0.37, "unenhanced_sommerfeld_coefficient_mJ_per_K2_per_mol_of_atoms": 0.87, "density_g_per_cm3": 10.04, "volume_Å3_per_atom": 15.77, "magnetic_order": "antiferromagnetic", "kind_of_order_is_decided_in_this_method": true, "net_moment_μB_per_formula_unit": 0.0, "formation_energy_with_spin_orbit_eV_per_atom": -0.082, "band_gap_with_spin_orbit_eV": 0.0, "states_at_fermi_level_with_spin_orbit_per_eV_per_atom": 0.37, "dimensions_of_bonding": 3, "is_polar": false, "nearest_neighbours_Å": {"Hf–Fe": 2.74, "Zr–Fe": 2.74}, "neighbours": {"Hf": "8 Fe at 2.74 Å and 6 Zr at 3.16 Å", "Zr": "8 Fe at 2.74 Å and 6 Hf at 3.16 Å", "Fe": "4 Zr at 2.74 Å, 4 Hf at 2.74 Å and 6 Fe at 3.16 Å"}, "lowest_mixture_of_other_formulas": [{"formula": "HfFe2", "space_group": "Fd-3m", "share_of_atoms": 0.75, "formation_energy_eV_per_atom": -0.256, "structure_is_from": "the Materials Project"}, {"formula": "Zr", "share_of_atoms": 0.25}], "energy_above_that_mixture_meV_per_atom": 117}, "notes_on_the_results": {"notes": ["In its magnetic order, a distortion strains the crystal by up to 1.0%, which is averaged out in the structure that is given."]}, "run_times": {"relaxation_and_ground_state": ["The learned potential PET-OMat, first guess at the structure, which DFT may not use (4 atoms): 15 s on 4 vCPUs (AMD EPYC).", "r²SCAN single point, 3 runs (4 atoms, spin-polarised): from 6 s (5×5×5 k-mesh) to 12 s (864 k-points, light settings) on 4 vCPUs (AMD EPYC), summing to 28 s.", "r²SCAN relaxation, 3 runs (4 atoms, spin-polarised): from 10 s (8×8×8 k-mesh, 6 steps) to 15 s (9×9×9 k-mesh, 5 steps) on 4 vCPUs (AMD EPYC), summing to 37 s.", "r²SCAN relaxation, 5 runs (spin-polarised): from 13 s (4 atoms, 15×15×15 k-mesh, 5 steps) to 22 s (8 atoms, 294 k-points, 5 steps) on 16 vCPUs (AMD EPYC), summing to 88 s.", "r²SCAN single point, 16 runs: from 5 s (4 atoms, 9×9×9 k-mesh, light settings) to 50 s (8 atoms, 720 k-points, spin-polarised) on 4 vCPUs (AMD EPYC), summing to 5.2 min.", "r²SCAN single point with band energies (8 atoms, 720 k-points, bands at 186 k-points, spin-polarised): 20 s on 16 vCPUs (AMD EPYC).", "r²SCAN single point with density of states (8 atoms, 245 k-points, 1,960-point k-mesh for the density of states, spin-polarised): 13 s on 16 vCPUs (AMD EPYC).", "r²SCAN+SOC single point with density of states (8 atoms, 245 k-points, 1,960-point k-mesh for the density of states): 41 s on 16 vCPUs (AMD EPYC).", "Together these used 69 vCPU-minutes."]}}